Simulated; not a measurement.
{"formula": "La3AsSe6", "space_group": "Cmc2_1", "property": "band gap", "method": {"name": "HSE06, without phonons or spin–orbit coupling, but for the values that name the coupling", "program": "dft", "known_error": "In our tests on 150 semiconductors to which it gave 1 to 4 eV, HSE06 missed the measured gap by 0.3 eV on average, and was up to about 1 eV too narrow in ionic ones."}, "notes": ["HSE06's band edges were sought on its k-mesh, at points where the ground state's bands lie at or near their edges, and where its own levels pointed to a narrower gap. So a place that symmetry doesn't fix is usually taken from those bands, and is only rough.", "Coordinates of k are in the reciprocal axes of the conventional cell."], "structure": {"cell": {"a": 11.46, "b": 14.2, "c": 7.429}, "sites": [["La", "4a", 0, 0.1032, 0], ["La", "8b", 0.1857, 0.3997, 0.0749], ["As", "4a", 0, 0.3184, 0.6404], ["Se", "4a", 0, 0.2779, 0.2288], ["Se", "4a", 0, 0.4749, 0.8048], ["Se", "8b", 0.1617, 0.0242, 0.2876], ["Se", "8b", 0.1635, 0.2428, 0.7862]], "relaxed_in": "r²SCAN+rVV10", "starting_structure": "a calculated one from the Alexandria database"}, "values": {"band_gap_eV": 2.04, "gap_type": "indirect", "valence_top_at": "near k = (0.05, 0, 0.25)", "conduction_bottom_at": "near k = (0, 1, 0.17)", "least_direct_gap_eV": 2.27, "least_direct_gap_at": "near k = (0, 0.44, 0.22)", "band_gap_with_spin_orbit_eV": 2.01}, "ground_state": {"method": "r²SCAN+rVV10", "program": "dft", "energy_above_hull_meV_per_atom": 101, "band_gap_eV": 1.63, "magnetic_order": "none"}, "notes_on_the_results": {"notes": ["The gap with spin–orbit coupling is HSE06's, less the 0.03 eV that the coupling takes from the gap in r²SCAN on this structure."]}, "run_times": {"this_property": ["HSE06 single point with band energies (20 atoms, 3×3×3 k-mesh, bands at 9 k-points): 63 s on 32 vCPUs (AMD EPYC).", "r²SCAN single point, 2 runs (20 atoms): 24 s (3×3×3 k-mesh) and 52 s (72 k-points) on 4 vCPUs (AMD EPYC).", "r²SCAN single point with band energies, 3 runs (20 atoms, 3×3×3 k-mesh): from 25 s (bands at 26 k-points) to 38 s (bands at 47 k-points) on 16 vCPUs (AMD EPYC), summing to 91 s.", "r²SCAN+SOC single point with band energies (20 atoms, 3×3×3 k-mesh, with a search for the band edges over many further k-points): 3.5 min on 16 vCPUs (AMD EPYC).", "Together these used 2.0 vCPU-hours.", "Of these, the runs added for a study of the band edges with spin–orbit coupling (methods run: r²SCAN, r²SCAN+SOC) used 86 vCPU-minutes.", "A calculation may also rest on runs that weren't added for it."]}}